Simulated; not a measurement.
{"formula": "C7HClKNO4", "space_group": "P2_1/c", "property": "Bader charges", "method": {"name": "r²SCAN+rVV10, with Bader's analysis of the density", "program": "our DFT code", "known_error": "In our tests on over 100 crystals, our DFT code's and VASP's mean charges of an element differed by 0.01 e in the median, and by about 0.3 e at most, in perchlorates, where our DFT code's match a calculation with all the electrons."}, "notes": ["Sites are numbered by element in the order of the structure's list, and are given only where an element's atoms differ by 0.05 e or more.", "A Bader charge is not an oxidation state: in a salt it's usually smaller, and in an alloy it also counts how the atoms share the space.", "Our own script averages the atoms' charges, and gives any maximum of the density on a bond between two like atoms of a non-metal or metalloid to those atoms.", "The remaining notes are on the crystal's structure and ground state.", "The gap in r²SCAN+rVV10 is typically 20 to 30% too narrow, by our tests."], "caution": "The crystal's structure or ground state is in some doubt; see the notes after the results.", "structure": {"cell": {"a": 6.958, "b": 16.977, "c": 6.784, "beta": 101.19}, "sites": [["K", "4e", 0.1503, 0.0617, 0.2805], ["C", "4e", 0.1781, 0.7011, 0.5121], ["C", "4e", 0.2107, 0.6555, 0.0253], ["C", "4e", 0.2729, 0.6202, 0.5721], ["C", "4e", 0.2907, 0.7306, 0.0726], ["C", "4e", 0.4251, 0.1856, 0.7617], ["C", "4e", 0.4693, 0.6184, 0.687], ["C", "4e", 0.4869, 0.7346, 0.1846], ["O", "4e", 0.0077, 0.6995, 0.4144], ["O", "4e", 0.1756, 0.561, 0.5207], ["O", "4e", 0.2458, 0.1826, 0.6588], ["O", "4e", 0.41, 0.1768, 0.2572], ["N", "4e", 0.1468, 0.5931, 0.9858], ["H", "4e", 0.177, 0.2346, 0.6418], ["Cl", "4e", 0.4286, 0.0285, 0.7379]], "relaxed_in": "r²SCAN+rVV10", "starting_structure": "a measured one from the Crystallography Open Database"}, "values": {"mean_charges_e": {"K": 0.9, "C": 0.68, "O": -1.2, "N": -1.32, "H": 0.67, "Cl": -0.2}, "charges_of_unlike_sites_e": {"C1": 0.95, "C2": 0.92, "C3": 1.02, "C4": 0.07, "C5": 0.69, "C6": 0.1, "C7": 0.99}, "mean_basin_volumes_Å3": {"K": 19.8, "C": 7.8, "O": 17.0, "N": 20.8, "H": 1.5, "Cl": 27.8}}, "ground_state": {"method": "r²SCAN+rVV10", "program": "our DFT code", "energy_above_hull_meV_per_atom": 339, "magnetic_order": "none"}, "notes_on_the_results": {"notes": ["The remaining notes are on the crystal's structure and ground state.", "Its volume ends 6% smaller than in the measured structure from which it began."]}, "run_times": {"this_property": ["Our DFT code, r²SCAN+rVV10 single point with Bader charges (60 atoms, 60 k-points): 57 s on 16 vCPUs (AMD EPYC)."]}}